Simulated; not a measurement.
{"formula": "GaAlTe2", "space_group": "P-6m2", "property": "point defect", "of": {"defect": "Al vacancy"}, "method": {"name": "HSE06 supercell at one k-point, with the atoms held where r²SCAN+rVV10 left them after a search in PBEsol, and corrected for its size", "program": "VASP 6.6.1, with our DFT code for the band gap and the permittivities, and pydefect 0.10.1 for the correction"}, "notes": ["Charges from +3 to −1 were calculated, in a supercell of 56 atoms whose images lie 10.8 Å apart. There, at one mean-value k-point, away from Γ, VASP relaxed eleven defect structures with PBEsol, and then, with r²SCAN+rVV10, the best at each charge that the defect held. A relaxation stops, often at its first step in the second functional, once it is predicted to gain under 4 meV more in the first or 8 meV in the second, and that gain is counted. One that runs out of steps may have up to 50 meV left. The size correction (after Kumagai and Oba) uses a static permittivity taken as 6.7 to 10.7 by axis. In our DFT code's perturbation theory with r²SCAN a polar vibration is too near zero in frequency to fix the permittivity, and that vibration is taken as real and very soft.", "Only the nearest neighbours are listed, so longer bonds may be left out.", "A shallow level's depth isn't the hybrid's own, since the model takes its mass and permittivity from the study in r²SCAN.", "The remaining notes are on the crystal's structure and ground state.", "Without spin–orbit coupling, a narrow gap in r²SCAN+rVV10 of a compound of Sb, Te, Hg or Tl can be too wide as well as too narrow."], "caution": "The crystal's structure or ground state is in some doubt; see the notes after the results.", "values": {"host_band_gap_eV": 1.2, "stable_charges": [0, -1], "transition_levels": [{"charges": "0/-1", "above_valence_band_eV": 0.05, "below_conduction_band_eV": 1.14, "kind": "shallow acceptor"}]}, "structure": {"cell": {"a": 4.076, "c": 17.142}, "sites": [["Ga", "2g", 0, 0, 0.0708], ["Al", "2h", "1/3", "2/3", 0.4253], ["Te", "2g", 0, 0, 0.3513], ["Te", "2i", "2/3", "1/3", 0.144]], "relaxed_in": "r²SCAN+rVV10", "starting_structure": "a calculated one, made by putting other elements into a structure from the Materials Project or the Crystallography Open Database and relaxing it with the learned potential PET-OMat"}, "ground_state": {"method": "r²SCAN+rVV10", "program": "our DFT code", "energy_above_hull_meV_per_atom": 14, "magnetic_order": "none"}, "notes_on_the_results": {"notes": ["VASP then ran HSE06 on two of the defect's structures and on the perfect cell, with the atoms held. Those are the states that were stable in r²SCAN or might become so, and the hybrid hasn't tested any other charge. The valence-band top is the perfect cell's highest level, moved by r²SCAN's step from its k-point to the true top, and the gap of 1.2 eV is HSE06's by our DFT code. These values leave out spin–orbit coupling, which narrows the ground state's gap by 0.08 eV.", "As the Fermi level rises through the gap, the defect's charge goes from 0 to −1. (0/−1) is shallow: no deeper state of its hole was found, and a hydrogen-like model with a calculated band mass of 0.33 free-electron masses binds it by roughly 0.054 eV. No positive state was found to be stable in the gap.", "Counting from the valence-band top, the study from r²SCAN+rVV10's energies, in the same gap, has (0/−1) shallow, about 0.054 eV from the valence-band top by a hydrogen-like model.", "At a charge of −1, one Al atom nearby moves 1.3 Å, to lie between two empty sites, and then has 6 Te at 2.96 to 3.08 Å.", "The remaining notes are on the crystal's structure and ground state.", "The crystal lies 14 meV per atom above another structure of this formula, one from our own calculations in space group Cm."], "on_the_method": {"known_error": "This sort of defect wasn't checked systematically, but donors' levels deeper than 0.1 eV were 0.3 eV from measured ones on average, and anion vacancies' 0.5 eV."}}, "run_times": {"this_property": ["Our DFT code, r²SCAN single point, 2 runs (8 atoms): 11 s (72 k-points) and 16 s (243 k-points) on 4 vCPUs (AMD EPYC).", "Our DFT code, r²SCAN single point with band energies, 2 runs (8 atoms, 128 k-points): 17 s (bands at 18 k-points) and 32 s (bands at 79 k-points) on 4 vCPUs (AMD EPYC).", "Our DFT code, HSE06 single point with band energies (8 atoms, 98 k-points, bands at 2 k-points): 73 s on 16 vCPUs (AMD EPYC).", "Our DFT code, r²SCAN single point with band energies (8 atoms, 98 k-points, bands at 4 k-points): 9 s on 4 vCPUs (AMD EPYC).", "Our DFT code, r²SCAN DFPT Γ-point phonons, permittivity and Born charges with their ground state (8 atoms, 128 k-points, 363-point k-mesh for the density and further k-points of its own for the field's response): 65 s on 16 vCPUs (AMD EPYC).", "pydefect, finite-size charge corrections, 11 runs: 3 s each on 4 vCPUs (AMD EPYC), summing to 33 s.", "Its runs, timed or not, include those on the perfect crystal, and the semilocal search for the defect's structures."]}}